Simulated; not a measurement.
{"formula": "TaV2Fe3", "space_group": "P4/mmm", "property": "plasma frequency and Fermi velocity", "method": {"name": "r²SCAN", "program": "The DFT code and BoltzTraP2 26.3.1", "known_error": "In our tests on 28 metals, its plasma frequencies missed the measured ones by 13% in the median and were mostly too high, most of all in the magnets Fe and FeSn, at 1.7 and 2.6 times the measured."}, "notes": ["BoltzTraP2 interpolated the bands from 1496 irreducible k-points. The sums over the Fermi surface are at 300 K, without spin–orbit coupling. The plasma frequency is Drude's, unscreened. All electrons are taken to have one mean free path λ, which isn't calculated. Correlations that make electrons heavier are left out.", "These are the figures of the magnetic order that is given, and can change much with that order.", "The remaining notes are on the crystal's structure and ground state.", "r²SCAN puts the magnetic metals Cr, Fe and Co too low in energy beside many of their compounds, so one that has been made can seem unstable, most of all where that element is among its competing phases.", "r²SCAN can give a metal moments that are too large, or that the real one lacks, and can choose the wrong order."], "values": {"plasma_frequency_eV": 4.32, "rms_fermi_velocity_1e5_m_per_s": 3.68, "resistivity_times_mean_free_path_1e-16_ohm_m2": 10.4, "lowest_plasma_frequency_eV": 3.06, "highest_plasma_frequency_eV": 4.83, "resistivity_times_mean_free_path_along_best_axis_1e-16_ohm_m2": 8.51, "resistivity_times_mean_free_path_along_worst_axis_1e-16_ohm_m2": 19.0, "spin_polarisation_of_current_percent": 50}, "structure": {"cell": {"a": 2.959, "c": 9.042}, "sites": [["Ta", "1a", 0, 0, 0], ["V", "2g", 0, 0, 0.3384], ["Fe", "1d", 0.5, 0.5, 0.5], ["Fe", "2h", 0.5, 0.5, 0.1858]], "relaxed_in": "r²SCAN", "starting_structure": "a calculated one from the Alexandria database"}, "ground_state": {"method": "r²SCAN", "program": "dft", "energy_above_hull_meV_per_atom": 94, "magnetic_order": "ferrimagnetic"}, "notes_on_the_results": {"notes": ["The plasma frequency is 4.83 eV in the ab plane and 3.06 along c, with a root mean square of 4.32.", "The resistivity times λ is 8.51 × 10⁻¹⁶ Ω m² in the ab plane and 19.0 along c, with a harmonic mean of 10.4.", "The mean plasma frequency is 3.74 eV for the majority spin and 2.16 eV for the minority spin, which add in squares. In these sums the two spins have 0.41 and 0.29 states per eV and atom, with root-mean-square velocities of 4.15 and 2.88 × 10⁵ m/s. With one relaxation time, the current's spin polarisation is 50%, in favour of the majority spin."]}, "run_times": {"this_property": ["r²SCAN single point with band energies (6 atoms, 1,152 k-points, bands at 105 k-points, spin-polarised): 26 s on 4 vCPUs (AMD EPYC).", "r²SCAN single point with band energies, 7 runs (6 atoms, 1,152 k-points, spin-polarised): from 13 s (bands at 320 k-points) to 25 s (bands at 748 k-points) on 16 vCPUs (AMD EPYC), summing to 2.0 min.", "BoltzTraP2, band interpolation and Boltzmann transport, 4 runs (6 atoms): from 8 s (12 bands, 105 irreducible k-points) to 35 s (13 bands, 1,496 irreducible k-points) on 4 vCPUs (AMD EPYC), summing to 70 s.", "Together these used 39 vCPU-minutes."]}}